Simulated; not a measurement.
{"formula": "Cs2TlNpBr6", "space_group": "Pmmn", "property": "magnetic ground state among collinear orders", "method": {"name": "r²SCAN+U (U = 1 eV on Np)", "program": "dft", "known_error": "Our tests don't give its error for the magnetic order of a compound of Np or Pu, and it can choose the wrong order, or give one to a crystal that really has none."}, "notes": ["The moments are spins alone, and a site's is that within a sphere whose radius is about 0.4 of its atom's shortest bond.", "The values with spin–orbit coupling rest on a further run, with no atom moved and the spins started along c. All the others leave it out. A small change in an actinide's spin doesn't show that the coupling matters little.", "The moments on neptunium are the spins alone, without the orbital moment, which opposes the spin and is usually as large or larger. The real moments on neptunium, and their order, may be quite different, or they may vanish.", "With spin–orbit coupling a gap in r²SCAN+U is usually too narrow, so it needn't be nearer the real one than the gap without."], "caution": "Some of these results are doubtful; see the notes after them.", "values": {"magnetic_order": "ferromagnetic", "kind_of_order_is_decided_in_this_method": false, "net_moment_μB_per_formula_unit": 4.0, "magnetisation_T": 0.1, "site_moments_μB": {"Np": 3.76}, "with_spin_orbit": {"sizes_of_spin_moments_μB": {"Np": 3.63}, "net_spin_moment_μB_per_formula_unit": 3.88}, "without_it_on_the_same_k_points": {"sizes_of_spin_moments_μB": {"Np": 3.76}, "net_spin_moment_μB_per_formula_unit": 4.0}, "list_of_orders": [{"order": "spins opposed in none of the Np–Np pairs at 8.25 Å, none at 8.28 Å and all at 8.97 Å", "energy_meV_per_magnetic_atom": -0.1}, {"order": "spins opposed in none of the Np–Np pairs at 8.25 Å, all at 8.28 Å and none at 8.97 Å", "energy_meV_per_magnetic_atom": 0.0}, {"order": "spins opposed in none of the Np–Np pairs at 8.25 Å, half at 8.28 Å and half at 8.97 Å", "energy_meV_per_magnetic_atom": 0.0}, {"order": "parallel spins", "energy_meV_per_magnetic_atom": 0}, {"order": "spins opposed in all of the Np–Np pairs at 8.25 Å, half at 8.28 Å and half at 8.97 Å", "energy_meV_per_magnetic_atom": 0.0}]}, "structure": {"origin_choice": 2, "cell": {"a": 8.255, "b": 12.08, "c": 9.078}, "sites": [["Cs", "4e", 0.25, 0.0326, 0.1962], ["Tl", "2a", 0.25, 0.25, 0.7094], ["Np", "2b", 0.25, 0.75, 0.786], ["Br", "4e", 0.25, 0.5103, 0.7933], ["Br", "4f", 0.0117, 0.25, 0.4232], ["Br", "4f", 0.506, 0.25, 0.9828]], "relaxed_in": "r²SCAN+U (U = 1 eV on Np)", "starting_structure": "a calculated one from the Alexandria database"}, "ground_state": {"method": "r²SCAN+U", "program": "dft", "energy_above_hull_meV_per_atom": 33}, "notes_on_the_results": {"notes": ["By their coarse meshes of k-points, the list's energies can be several meV off.", "The magnetic order is undecided, since the lowest states are too close to rank with confidence. One of them has opposed spins and no net moment, and the values are for another. The spins lie 8.3 Å or more apart and hardly couple, so they would be paramagnetic at all but the lowest temperatures.", "This is the lowest state found from six collinear starts. The list's distances and energies, per Np, are from rougher runs with fewer k-points, on the structure relaxed from parallel spins. The differences below zero are too small for those runs to tell, and the lowest had no final run. In the rougher runs, an opposed order at 0.0 meV per Np has a gap in r²SCAN+U that is 0.05 eV wider than parallel spins'. The list leaves out further states, from +0.1 up.", "The electrons with a U may settle in several states, and this is the lowest that a search found in this cell."]}}